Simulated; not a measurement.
{"formula": "ScZrCoIr", "space_group": "F-43m", "property": "magnetocrystalline anisotropy and orbital moments", "method": {"name": "r²SCAN with spin–orbit coupling, by second variation with a local stand-in for r²SCAN's exchange–correlation kernel in the spins' response", "program": "dft", "known_error": "We haven't tested its orbital moments against measurements."}, "notes": ["Orbital moments are means over a site's atoms, within atomic spheres, in second variation, and positive where parallel to the atom's spin.", "The finest k-mesh has 512 points, with 50 empty bands and a smearing of 0.1 eV.", "The remaining notes are on the crystal's structure and ground state.", "r²SCAN can give a metal moments that are too large, or that the real one lacks, and can choose the wrong order."], "values": {"anisotropy_constant_MJ_per_m3": null, "spin_magnetisation_T": 0.18, "orbital_moments_μB": {"spins along a": {"Sc": -0.015, "Zr": -0.02, "Co": 0.039, "Ir": 0.024}}}, "structure": {"cell": {"a": 6.455}, "sites": [["Sc", "4a", 0, 0, 0], ["Zr", "4b", 0.5, 0.5, 0.5], ["Co", "4c", 0.25, 0.25, 0.25], ["Ir", "4d", 0.75, 0.75, 0.75]], "relaxed_in": "r²SCAN", "starting_structure": "a calculated one from the Alexandria database"}, "ground_state": {"method": "r²SCAN", "program": "dft", "energy_above_hull_meV_per_atom": 0, "magnetic_order": "ferromagnetic"}, "notes_on_the_results": {"notes": ["Spin–orbit coupling is added to the collinear state by second variation. In r²SCAN the spin moments within atomic spheres are Sc −0.13, Zr −0.16, Co 1.55, Ir 0.19 μB.", "The crystal and its order are cubic, so to second order in the coupling no direction is favoured. The fourth-order constant that is left isn't calculated. In a metal it is usually some hundredths of a MJ/m³, but can be much more where an atom has a large orbital moment."]}, "run_times": {"this_property": ["r²SCAN single point with force-theorem magnetic anisotropy (4 atoms, 8×8×8 k-mesh, spin-polarised): 27 s on 4 vCPUs (AMD EPYC)."]}}